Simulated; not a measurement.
{"formula": "Fe5CoPt4", "space_group": "Pmmm", "property": "Bader charges", "method": {"name": "r²SCAN, with Bader's analysis of the density", "program": "our DFT code", "known_error": "In our tests on over 100 crystals, our DFT code's and VASP's mean charges of an element differed by 0.01 e in the median, and by about 0.3 e at most, in perchlorates, where our DFT code's match a calculation with all the electrons."}, "notes": ["Sites are numbered by element in the order of the structure's list, and are given only where an element's atoms differ by 0.05 e or more.", "A Bader charge is not an oxidation state: in a salt it's usually smaller, and in an alloy it also counts how the atoms share the space.", "Our own script averages the atoms' charges, and gives any maximum of the density on a bond between two like atoms of a non-metal or metalloid to those atoms.", "Electrons between the atoms, as in an electride, count as an atom's unless the density has a maximum there.", "The values leave out spin–orbit coupling.", "The remaining notes are on the crystal's structure and ground state.", "r²SCAN puts the magnetic metals Cr, Fe and Co too low in energy beside many of their compounds, so one that has been made can seem unstable, most of all where that element is among its competing phases.", "r²SCAN can give a metal moments that are too large, or that the real one lacks, and can choose the wrong order."], "structure": {"cell": {"a": 2.747, "b": 3.594, "c": 13.674}, "sites": [["Fe", "1a", 0, 0, 0], ["Fe", "2q", 0, 0, 0.2059], ["Fe", "2q", 0, 0, 0.4103], ["Co", "1h", 0.5, 0.5, 0.5], ["Pt", "2t", 0.5, 0.5, 0.1018], ["Pt", "2t", 0.5, 0.5, 0.3063]], "relaxed_in": "r²SCAN", "starting_structure": "a calculated one from the Alexandria database"}, "values": {"mean_charges_e": {"Fe": 0.68, "Co": -0.02, "Pt": -0.85}, "charges_of_unlike_sites_e": {"Fe1": 0.81, "Fe2": 0.8, "Fe3": 0.5, "Pt1": -0.8, "Pt2": -0.89}, "mean_basin_volumes_Å3": {"Fe": 10.3, "Co": 12.0, "Pt": 17.9}}, "ground_state": {"method": "r²SCAN", "program": "our DFT code", "energy_above_hull_meV_per_atom": 51, "magnetic_order": "ferromagnetic"}, "run_times": {"this_property": ["Our DFT code, r²SCAN single point with Bader charges (10 atoms, 630 k-points, spin-polarised): 72 s on 16 vCPUs (AMD EPYC)."]}}